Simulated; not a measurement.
{"material": "amorphous Ca₂Ga₂O₅ on Si", "family": "amorphous insulators on silicon, germanium and other cubic channels", "design": {"channel": "Si", "host": "Ga", "guest": "Ca", "share": 0.5, "nitrogen": 0}, "what": "one periodic stack of amorphous Ca₂Ga₂O₅ and Si(001), with two interfaces", "formula": "Ca28Ga28O86Si88", "method": "A stack is periodic, with two abrupt interfaces on Si(001), and has no native oxide, interlayer, hydrogen or fixed charge. The insulator has just enough extra anions to take the electrons of the faces' cut bonds. The insulator was melted and quenched between the faces by the learned potential PET-MAD, with every mass set to 25 u, under restraints that keep the channel whole, its back bonds free of anions, the anions apart and the film unpolarised. Then r²SCAN relaxed it for up to about eight steps at one k-point, with the channel's inner planes held, and lined up the two sides by the potentials at their atoms. The insulator's edges are medians over 6 cells of the glass alone, which PET-MAD quenched and r²SCAN relaxed. They are from PBE0 with 1/ε∞ of exact exchange, in one snapshot of PET-MAD's zero-point and 300 K vibrations. The channel's edges are HSE06's at r²SCAN's lattice, with the valence edge raised as spin–orbit coupling raises r²SCAN's. The code is our DFT code, but for the channel's lattice and spin–orbit shift and the glass's ε∞, which are VASP's.", "check_against_measurements": {"summary": "This method failed its check, against internal photoemission from one group on 12 channels and photoemission from seven groups on silicon. Between channels, a change in the insulator's conduction edge over the channel's valence edge was 0.68 eV off (root mean square), where 0.5 was allowed and predicting no change gives 0.70. A change of insulator was 0.69 eV off for electrons, against 0.64, and 0.87 for holes, against 0.92. Without silica, both were about twice as far off as predicting no change. Against internal photoemission, the conduction edges of insulators other than silica lay 0.5 eV too low on silicon, on average, and 0.5 eV too high on germanium. Barriers for holes were 0.7 eV too high on average, and Al₂O₃'s and HfO₂'s on silicon 0.9 to 2.3 eV too high. Nine of the alloy channels weren't compared, SiGe among them. The channel's gap, which the barrier for electrons subtracts, is unchecked, as are the density, the permittivity and the bonds.", "properties": {}}, "caveats": ["The potential feels no long-range field, and it sets where the ions near the interface end up, and so the interface's dipole. Melting eight pairs again in r²SCAN moved their mean barriers by up to 0.7 eV, and the standard errors leave that out.", "A stack has a gap if r²SCAN gives it over 0.3 eV at its one k-point. The others are averaged in, and the mean is unsound if they are the majority.", "By our own rule, a cell is partly crystallised if its cations' strongest Bragg peak is over half a perfect crystal's. Glassy ones have 0.15 to 0.4 of it, and some lie between.", "The hybrid's gaps of these glasses can miss those of real films by about 2 eV either way. Silica's is 9.9 eV against a measured 8.9 (Afanas'ev and Stesmans, 2000)."], "this_stack": {"electron_barrier_ev": 0.605, "hole_barrier_ev": 3.599, "r2scan_gap_at_one_k_point_ev": 1.074}, "mean_of_all_stacks": {"electron_barrier_ev": 0.701, "hole_barrier_ev": 3.503, "percent_with_a_gap": 100.0}, "partly_crystallised": false, "strongest_bragg_peak_of_the_cations": 0.208, "mean_atom_of_the_channel_faces": {"bonds_to_insulator_anions": 2.0, "bonds_to_insulator_cations": 0.0, "bonds_along_the_face": 0.0, "share_with_under_four_bonds": 0.0}, "largest_force_left_ev_angstrom": 0.076, "quench_ps": 14.1, "structure_from_learned_potential": {"lattice_angstrom": [[10.88, 0.0, 0.0], [0.0, 10.88, 0.0], [0.0, 0.0, 32.537]], "sites_fractional": [["Si", 0.0278, 0.0246, 0.4184], ["Si", 0.2336, 0.2332, 0.4179], ["Si", 0.9936, 0.4811, 0.4181], ["Si", 0.2755, 0.7781, 0.4217], ["Si", 0.4837, 0.9871, 0.4188], ["Si", 0.7781, 0.2717, 0.4228], ["Si", 0.5091, 0.5353, 0.4168], ["Si", 0.7262, 0.7385, 0.4176], ["Si", 0.1281, 0.3738, 0.375], ["Si", 0.3747, 0.1251, 0.3766], ["Si", 0.1321, 0.88, 0.3777], ["Si", 0.37, 0.6354, 0.3748], ["Si", 0.6251, 0.3781, 0.3812], ["Si", 0.8766, 0.127, 0.3788], ["Si", 0.6249, 0.8813, 0.3757], ["Si", 0.8786, 0.6283, 0.3798], ["Si", 0.9996, 0.2498, 0.3344], ["Si", 0.2522, 0.0016, 0.3338], ["Si", 0.0026, 0.7526, 0.3366], ["Si", 0.251, 0.5019, 0.3343], ["Si", 0.5026, 0.2526, 0.3366], ["Si", 0.7527, 0.0037, 0.3353], ["Si", 0.5014, 0.7542, 0.3336], ["Si", 0.7517, 0.5016, 0.3366], ["Si", 0.125, 0.125, 0.2926], ["Si", 0.375, 0.375, 0.2926], ["Si", 0.125, 0.625, 0.2926], ["Si", 0.375, 0.875, 0.2926], ["Si", 0.625, 0.125, 0.2926], ["Si", 0.875, 0.375, 0.2926], ["Si", 0.625, 0.625, 0.2926], ["Si", 0.875, 0.875, 0.2926], ["Si", 0.0, 0.0, 0.2508], ["Si", 0.25, 0.25, 0.2508], ["Si", 0.0, 0.5, 0.2508], ["Si", 0.25, 0.75, 0.2508], ["Si", 0.5, 0.0, 0.2508], ["Si", 0.75, 0.25, 0.2508], ["Si", 0.5, 0.5, 0.2508], ["Si", 0.75, 0.75, 0.2508], ["Si", 0.125, 0.375, 0.209], ["Si", 0.375, 0.125, 0.209], ["Si", 0.125, 0.875, 0.209], ["Si", 0.375, 0.625, 0.209], ["Si", 0.625, 0.375, 0.209], ["Si", 0.875, 0.125, 0.209], ["Si", 0.625, 0.875, 0.209], ["Si", 0.875, 0.625, 0.209], ["Si", 0.0, 0.25, 0.1672], ["Si", 0.25, 0.0, 0.1672], ["Si", 0.0, 0.75, 0.1672], ["Si", 0.25, 0.5, 0.1672], ["Si", 0.5, 0.25, 0.1672], ["Si", 0.75, 0.0, 0.1672], ["Si", 0.5, 0.75, 0.1672], ["Si", 0.75, 0.5, 0.1672], ["Si", 0.125, 0.125, 0.1254], ["Si", 0.375, 0.375, 0.1254], ["Si", 0.125, 0.625, 0.1254], ["Si", 0.375, 0.875, 0.1254], ["Si", 0.625, 0.125, 0.1254], ["Si", 0.875, 0.375, 0.1254], ["Si", 0.625, 0.625, 0.1254], ["Si", 0.875, 0.875, 0.1254], ["Si", 0.0011, 0.9981, 0.0849], ["Si", 0.2502, 0.2496, 0.0844], ["Si", 1.0, 0.5004, 0.0825], ["Si", 0.2517, 0.7479, 0.0823], ["Si", 0.5027, 0.9969, 0.082], ["Si", 0.75, 0.2482, 0.082], ["Si", 0.5029, 0.4962, 0.0834], ["Si", 0.7492, 0.7508, 0.0835], ["Si", 0.1262, 0.3719, 0.0415], ["Si", 0.3729, 0.1235, 0.0426], ["Si", 0.1236, 0.8758, 0.042], ["Si", 0.3821, 0.6225, 0.0411], ["Si", 0.6215, 0.3689, 0.039], ["Si", 0.876, 0.1168, 0.0422], ["Si", 0.6279, 0.8712, 0.0387], ["Si", 0.8736, 0.6277, 0.0411], ["Si", 0.0241, 0.217, 0.0022], ["Si", 0.2348, 0.0152, 0.0006], ["Si", 0.9778, 0.7768, 0.9995], ["Si", 0.2716, 0.4804, 0.001], ["Si", 0.4698, 0.261, 0.9972], ["Si", 0.7691, 0.9825, 0.9969], ["Si", 0.5277, 0.7207, 0.9962], ["Si", 0.7342, 0.5136, 0.0001], ["O", 0.6031, 0.3904, 0.8888], ["Ga", 0.8213, 0.4024, 0.7616], ["Ga", 0.2699, 0.244, 0.5146], ["O", 0.0561, 0.5051, 0.4619], ["O", 0.6069, 0.5253, 0.5322], ["Ga", 0.5341, 0.8824, 0.8427], ["Ca", 0.3349, 0.9264, 0.7542], ["Ca", 0.691, 0.5717, 0.5979], ["O", 0.9613, 0.8568, 0.679], ["O", 0.4564, 0.9986, 0.6254], ["O", 0.3214, 0.5, 0.8765], ["O", 0.7632, 0.637, 0.664], ["O", 0.8567, 0.2356, 0.5529], ["Ga", 0.7452, 0.1429, 0.5219], ["O", 0.498, 0.2029, 0.9523], ["Ga", 0.9682, 0.6589, 0.5548], ["O", 0.3733, 0.6364, 0.5403], ["Ca", 0.8963, 0.4404, 0.6773], ["Ga", 0.9693, 0.1479, 0.7582], ["O", 0.1212, 0.2887, 0.5333], ["O", 0.0135, 0.5374, 0.8845], ["O", 0.947, 0.5058, 0.746], ["Ca", 0.0627, 0.1566, 0.5851], ["O", 0.6612, 0.0455, 0.6967], ["Ga", 0.2677, 0.6977, 0.5793], ["Ca", 0.9932, 0.8168, 0.8968], ["O", 0.1717, 0.9334, 0.809], ["O", 0.5224, 0.49, 0.8149], ["O", 0.7553, 0.3805, 0.627], ["Ca", 0.7917, 0.6684, 0.8109], ["O", 0.379, 0.3643, 0.5346], ["O", 0.2323, 0.7348, 0.4662], ["Ca", 0.5103, 0.6565, 0.779], ["O", 0.8587, 0.2283, 0.8806], ["O", 0.4821, 0.6, 0.6996], ["Ga", 0.4604, 0.3528, 0.6393], ["O", 0.6296, 0.614, 0.9854], ["O", 0.6209, 0.2322, 0.8057], ["O", 0.9762, 0.7594, 0.5111], ["Ga", 0.1686, 0.5647, 0.8657], ["O", 0.0528, 0.2117, 0.8013], ["Ca", 0.178, 0.1123, 0.8456], ["Ca", 0.1442, 0.7271, 0.6897], ["Ga", 0.3482, 0.477, 0.7098], ["O", 0.6918, 0.4435, 0.7257], ["O", 0.3744, 0.2057, 0.8475], ["O", 0.288, 0.6365, 0.6323], ["O", 0.2983, 0.9545, 0.9611], ["O", 0.0406, 0.7243, 0.958], ["O", 0.9165, 0.0691, 0.6298], ["O", 0.1496, 0.5032, 0.8113], ["Ca", 0.2673, 0.7517, 0.9414], ["O", 0.7896, 0.9808, 0.5254], ["O", 0.8857, 0.3769, 0.431], ["O", 0.5317, 0.0484, 0.4607], ["O", 0.017, 0.6032, 0.6535], ["O", 0.1355, 0.2672, 0.8909], ["Ga", 0.6666, 0.6017, 0.7082], ["O", 0.127, 0.1328, 0.432], ["Ca", 0.1519, 0.4798, 0.6188], ["O", 0.8878, 0.5067, 0.5566], ["Ga", 0.4266, 0.7052, 0.6556], ["O", 0.847, 0.2516, 0.738], ["O", 0.216, 0.5419, 0.9604], ["Ca", 0.7813, 0.9027, 0.7233], ["O", 0.5423, 0.2305, 0.6611], ["O", 0.8745, 0.7601, 0.5926], ["O", 0.132, 0.1201, 0.987], ["O", 0.6931, 0.719, 0.7479], ["Ga", 0.8785, 0.3662, 0.5901], ["O", 0.7919, 0.4444, 0.8155], ["O", 0.7998, 0.4537, 0.9612], ["O", 0.2914, 0.293, 0.4592], ["O", 0.0575, 0.744, 0.7585], ["O", 0.3466, 0.7526, 0.7931], ["Ga", 0.4807, 0.042, 0.516], ["Ga", 0.8675, 0.9473, 0.5825], ["Ga", 0.9024, 0.724, 0.6475], ["Ga", 0.2739, 0.8191, 0.8376], ["O", 0.178, 0.7358, 0.875], ["O", 0.7492, 0.7952, 0.4631], ["Ca", 0.9829, 0.3668, 0.8438], ["Ga", 0.0262, 0.0165, 0.6673], ["O", 0.477, 0.7636, 0.9519], ["Ga", 0.5137, 0.1243, 0.8311], ["O", 0.7106, 0.9712, 0.6047], ["O", 0.017, 0.9753, 0.5596], ["O", 0.3919, 0.8745, 0.875], ["O", 0.5833, 0.1694, 0.534], ["Ca", 0.5152, 0.5801, 0.8817], ["O", 0.904, 0.9927, 0.7742], ["O", 0.3152, 0.082, 0.5204], ["O", 0.3678, 0.3708, 0.9844], ["O", 0.3914, 0.873, 0.432], ["O", 0.1302, 0.6102, 0.5622], ["O", 0.2575, 0.8622, 0.5826], ["O", 0.0679, 0.1, 0.7147], ["Ca", 0.3394, 0.3922, 0.8108], ["O", 0.012, 0.0224, 0.8888], ["O", 0.9865, 0.9649, 0.4616], ["O", 0.3845, 0.3488, 0.7427], ["Ca", 0.1533, 0.9029, 0.517], ["Ga", 0.4576, 0.4975, 0.5561], ["O", 0.2121, 0.5621, 0.7237], ["Ca", 0.7347, 0.16, 0.6371], ["O", 0.6093, 0.7339, 0.8387], ["Ca", 0.5506, 0.3434, 0.4917], ["O", 0.5446, 0.7431, 0.6177], ["O", 0.9645, 0.2626, 0.9589], ["Ca", 0.3384, 0.3157, 0.9099], ["O", 0.7066, 0.0459, 0.958], ["Ca", 0.2441, 0.2062, 0.7001], ["Ca", 0.244, 0.5373, 0.49], ["O", 0.746, 0.239, 0.4711], ["Ca", 0.9546, 0.3656, 0.503], ["O", 0.4868, 0.9838, 0.7984], ["Ca", 0.5412, 0.7065, 0.4994], ["O", 0.4466, 0.5089, 0.4607], ["Ga", 0.0915, 0.5766, 0.7648], ["O", 0.3079, 0.3798, 0.6616], ["O", 0.6109, 0.0226, 0.8676], ["O", 0.5188, 0.8905, 0.5385], ["Ca", 0.0056, 0.4953, 0.9492], ["O", 0.9077, 0.8211, 0.8345], ["Ga", 0.6388, 0.3799, 0.8344], ["Ga", 0.2961, 0.9381, 0.6309], ["O", 0.5004, 0.4822, 0.6105], ["Ga", 0.0002, 0.18, 0.9092], ["Ga", 0.5075, 0.0595, 0.6758], ["Ca", 0.8283, 0.0459, 0.8473], ["O", 0.1816, 0.055, 0.6436], ["Ga", 0.0166, 0.8708, 0.794], ["Ca", 0.503, 0.9862, 0.9335], ["O", 0.3954, 0.0847, 0.7155], ["O", 0.0104, 0.3354, 0.6243], ["Ga", 0.5651, 0.8964, 0.5931], ["O", 0.8742, 0.8782, 0.9829], ["Ga", 0.8728, 0.875, 0.4912], ["Ca", 0.7183, 0.2705, 0.9314], ["O", 0.6167, 0.6379, 0.4298], ["O", 0.3308, 0.8372, 0.6786], ["Ca", 0.5807, 0.2474, 0.736]]}, "structure_after_r2scan": {"lattice_angstrom": [[10.88, 0.0, 0.0], [0.0, 10.88, 0.0], [0.0, 0.0, 32.537]], "sites_fractional": [["Si", 0.0259, 0.0216, 0.4176], ["Si", 0.2258, 0.2337, 0.419], ["Si", 0.9902, 0.4788, 0.4178], ["Si", 0.2767, 0.7745, 0.4205], ["Si", 0.482, 0.9842, 0.4183], ["Si", 0.779, 0.2674, 0.4212], ["Si", 0.5102, 0.5269, 0.4154], ["Si", 0.7224, 0.7343, 0.416], ["Si", 0.1257, 0.3737, 0.3747], ["Si", 0.3717, 0.126, 0.3783], ["Si", 0.1329, 0.8785, 0.3777], ["Si", 0.3704, 0.6306, 0.3746], ["Si", 0.6264, 0.3736, 0.3804], ["Si", 0.876, 0.1235, 0.3779], ["Si", 0.6233, 0.88, 0.3753], ["Si", 0.8777, 0.6271, 0.3798], ["Si", 0.9989, 0.2485, 0.334], ["Si", 0.2521, 0.002, 0.334], ["Si", 0.0023, 0.7518, 0.3364], ["Si", 0.2497, 0.5003, 0.3339], ["Si", 0.5006, 0.2502, 0.3365], ["Si", 0.7513, 0.0016, 0.3345], ["Si", 0.4999, 0.7525, 0.3334], ["Si", 0.7518, 0.5004, 0.3363], ["Si", 0.125, 0.125, 0.2926], ["Si", 0.375, 0.375, 0.2926], ["Si", 0.125, 0.625, 0.2926], ["Si", 0.375, 0.875, 0.2926], ["Si", 0.625, 0.125, 0.2926], ["Si", 0.875, 0.375, 0.2926], ["Si", 0.625, 0.625, 0.2926], ["Si", 0.875, 0.875, 0.2926], ["Si", 0.0, 0.0, 0.2508], ["Si", 0.25, 0.25, 0.2508], ["Si", 0.0, 0.5, 0.2508], ["Si", 0.25, 0.75, 0.2508], ["Si", 0.5, 0.0, 0.2508], ["Si", 0.75, 0.25, 0.2508], ["Si", 0.5, 0.5, 0.2508], ["Si", 0.75, 0.75, 0.2508], ["Si", 0.125, 0.375, 0.209], ["Si", 0.375, 0.125, 0.209], ["Si", 0.125, 0.875, 0.209], ["Si", 0.375, 0.625, 0.209], ["Si", 0.625, 0.375, 0.209], ["Si", 0.875, 0.125, 0.209], ["Si", 0.625, 0.875, 0.209], ["Si", 0.875, 0.625, 0.209], ["Si", 0.0, 0.25, 0.1672], ["Si", 0.25, 0.0, 0.1672], ["Si", 0.0, 0.75, 0.1672], ["Si", 0.25, 0.5, 0.1672], ["Si", 0.5, 0.25, 0.1672], ["Si", 0.75, 0.0, 0.1672], ["Si", 0.5, 0.75, 0.1672], ["Si", 0.75, 0.5, 0.1672], ["Si", 0.125, 0.125, 0.1254], ["Si", 0.375, 0.375, 0.1254], ["Si", 0.125, 0.625, 0.1254], ["Si", 0.375, 0.875, 0.1254], ["Si", 0.625, 0.125, 0.1254], ["Si", 0.875, 0.375, 0.1254], ["Si", 0.625, 0.625, 0.1254], ["Si", 0.875, 0.875, 0.1254], ["Si", 0.0018, 0.9974, 0.0847], ["Si", 0.2495, 0.2503, 0.084], ["Si", 0.9994, 0.5008, 0.0825], ["Si", 0.251, 0.7482, 0.0822], ["Si", 0.5017, 0.998, 0.0823], ["Si", 0.7491, 0.249, 0.0821], ["Si", 0.5013, 0.497, 0.0832], ["Si", 0.749, 0.7509, 0.0837], ["Si", 0.1249, 0.3738, 0.0409], ["Si", 0.3719, 0.1233, 0.0423], ["Si", 0.1233, 0.8745, 0.0411], ["Si", 0.3797, 0.6227, 0.0406], ["Si", 0.6198, 0.3695, 0.039], ["Si", 0.8759, 0.1177, 0.0428], ["Si", 0.6263, 0.8719, 0.0396], ["Si", 0.8724, 0.6272, 0.0412], ["Si", 0.0235, 0.217, 0.0027], ["Si", 0.2337, 0.0153, 0.9998], ["Si", 0.9754, 0.7755, 0.9994], ["Si", 0.2699, 0.4821, 0.9997], ["Si", 0.4673, 0.2631, 0.9973], ["Si", 0.7693, 0.9822, 0.9984], ["Si", 0.526, 0.7224, 0.9971], ["Si", 0.7309, 0.5153, 0.0002], ["O", 0.6105, 0.3863, 0.8859], ["Ga", 0.8225, 0.3703, 0.7573], ["Ga", 0.2759, 0.2403, 0.5169], ["O", 0.0552, 0.5, 0.4617], ["O", 0.6107, 0.5207, 0.5313], ["Ga", 0.5183, 0.866, 0.8443], ["Ca", 0.3267, 0.9106, 0.7528], ["Ca", 0.6965, 0.5592, 0.5956], ["O", 0.9733, 0.8313, 0.675], ["O", 0.4511, 0.9798, 0.6225], ["O", 0.3144, 0.4769, 0.874], ["O", 0.7675, 0.6252, 0.6631], ["O", 0.867, 0.2174, 0.5484], ["Ga", 0.7487, 0.1292, 0.5188], ["O", 0.4977, 0.2045, 0.9524], ["Ga", 0.9673, 0.641, 0.5496], ["O", 0.374, 0.6235, 0.5381], ["Ca", 0.898, 0.424, 0.672], ["Ga", 0.946, 0.1084, 0.7557], ["O", 0.1352, 0.2921, 0.5417], ["O", 0.0061, 0.5107, 0.8844], ["O", 0.9688, 0.4356, 0.7393], ["Ca", 0.0649, 0.1358, 0.5847], ["O", 0.6537, 0.0207, 0.6941], ["Ga", 0.2635, 0.6808, 0.5762], ["Ca", 0.983, 0.8024, 0.8955], ["O", 0.1549, 0.9069, 0.805], ["O", 0.5191, 0.4745, 0.8119], ["O", 0.7532, 0.3627, 0.6225], ["Ca", 0.7793, 0.6545, 0.8101], ["O", 0.3953, 0.3475, 0.5365], ["O", 0.2321, 0.7294, 0.4651], ["Ca", 0.5016, 0.6419, 0.7764], ["O", 0.8502, 0.2148, 0.8832], ["O", 0.4814, 0.574, 0.6957], ["Ga", 0.464, 0.3352, 0.6358], ["O", 0.6281, 0.6171, 0.9848], ["O", 0.6085, 0.2139, 0.8063], ["O", 0.9732, 0.7463, 0.5073], ["Ga", 0.1592, 0.5387, 0.8646], ["O", 0.9946, 0.1537, 0.8073], ["Ca", 0.1615, 0.084, 0.8459], ["Ca", 0.1464, 0.6933, 0.6866], ["Ga", 0.3491, 0.4507, 0.707], ["O", 0.7008, 0.4181, 0.7192], ["O", 0.3593, 0.1873, 0.847], ["O", 0.2856, 0.6102, 0.6278], ["O", 0.2957, 0.9595, 0.9589], ["O", 0.0339, 0.7203, 0.9573], ["O", 0.9154, 0.0468, 0.6286], ["O", 0.1411, 0.4671, 0.8106], ["Ca", 0.2691, 0.7564, 0.9369], ["O", 0.7894, 0.9671, 0.5242], ["O", 0.8852, 0.3725, 0.4315], ["O", 0.5306, 0.0455, 0.4604], ["O", 0.02, 0.5786, 0.6471], ["O", 0.1259, 0.246, 0.8881], ["Ga", 0.6639, 0.5761, 0.7051], ["O", 0.1192, 0.133, 0.4332], ["Ca", 0.1528, 0.4469, 0.6078], ["O", 0.892, 0.4869, 0.5533], ["Ga", 0.4246, 0.6783, 0.6514], ["O", 0.816, 0.2093, 0.7402], ["O", 0.2154, 0.5426, 0.9585], ["Ca", 0.7729, 0.8635, 0.7136], ["O", 0.5415, 0.2103, 0.6581], ["O", 0.8733, 0.7399, 0.5886], ["O", 0.1312, 0.1213, 0.9863], ["O", 0.6853, 0.6913, 0.7456], ["Ga", 0.8775, 0.3454, 0.5863], ["O", 0.7893, 0.4262, 0.8096], ["O", 0.7954, 0.4555, 0.9608], ["O", 0.2712, 0.2974, 0.4619], ["O", 0.0289, 0.6956, 0.7592], ["O", 0.3297, 0.7292, 0.7872], ["Ga", 0.4823, 0.0349, 0.5157], ["Ga", 0.8657, 0.9295, 0.5801], ["Ga", 0.9095, 0.703, 0.6427], ["Ga", 0.2576, 0.7898, 0.8328], ["O", 0.1613, 0.7106, 0.8709], ["O", 0.7437, 0.7892, 0.4621], ["Ca", 0.9702, 0.3438, 0.8438], ["Ga", 0.0258, 0.9959, 0.6665], ["O", 0.4746, 0.7716, 0.9534], ["Ga", 0.5007, 0.1073, 0.8321], ["O", 0.71, 0.95, 0.6038], ["O", 0.016, 0.9579, 0.5578], ["O", 0.3711, 0.8399, 0.8723], ["O", 0.5899, 0.1581, 0.5339], ["Ca", 0.5054, 0.5626, 0.8787], ["O", 0.8945, 0.9449, 0.7623], ["O", 0.3172, 0.0773, 0.5206], ["O", 0.3639, 0.3699, 0.9834], ["O", 0.3919, 0.8689, 0.4322], ["O", 0.1297, 0.5952, 0.5563], ["O", 0.2508, 0.8445, 0.5805], ["O", 0.0592, 0.0889, 0.7133], ["Ca", 0.3396, 0.3707, 0.8094], ["O", 0.0048, 0.0076, 0.891], ["O", 0.985, 0.9592, 0.4608], ["O", 0.3846, 0.3239, 0.7404], ["Ca", 0.1506, 0.8864, 0.5139], ["Ga", 0.4622, 0.4901, 0.5555], ["O", 0.2151, 0.5364, 0.7231], ["Ca", 0.7342, 0.1401, 0.6366], ["O", 0.5962, 0.7196, 0.8368], ["Ca", 0.5625, 0.3373, 0.4919], ["O", 0.5448, 0.7262, 0.6157], ["O", 0.9625, 0.2605, 0.9591], ["Ca", 0.3208, 0.2962, 0.9098], ["O", 0.7064, 0.0476, 0.9596], ["Ca", 0.2398, 0.1879, 0.6964], ["Ca", 0.2475, 0.5298, 0.4856], ["O", 0.7468, 0.2273, 0.4691], ["Ca", 0.9716, 0.3485, 0.5012], ["O", 0.4697, 0.9666, 0.7995], ["Ca", 0.542, 0.699, 0.4972], ["O", 0.4508, 0.4961, 0.4598], ["Ga", 0.0885, 0.5363, 0.7626], ["O", 0.3096, 0.358, 0.6575], ["O", 0.5896, 0.0056, 0.8699], ["O", 0.5171, 0.8802, 0.5368], ["Ca", 0.0011, 0.4956, 0.9508], ["O", 0.8951, 0.8089, 0.8336], ["Ga", 0.6372, 0.3653, 0.8315], ["Ga", 0.2924, 0.9163, 0.6292], ["O", 0.5062, 0.4702, 0.6099], ["Ga", 0.9923, 0.1668, 0.9114], ["Ga", 0.5018, 0.041, 0.6727], ["Ca", 0.835, 0.0425, 0.8456], ["O", 0.1805, 0.0356, 0.6429], ["Ga", 0.0016, 0.8374, 0.7901], ["Ca", 0.5092, 0.9891, 0.9384], ["O", 0.3876, 0.0622, 0.7119], ["O", 0.0061, 0.3131, 0.6222], ["Ga", 0.5628, 0.88, 0.5912], ["O", 0.8722, 0.8777, 0.9832], ["Ga", 0.8716, 0.8648, 0.4885], ["Ca", 0.7151, 0.2707, 0.9328], ["O", 0.6141, 0.633, 0.4285], ["O", 0.3272, 0.81, 0.6748], ["Ca", 0.5872, 0.2158, 0.735]]}, "definitions": "The barrier for holes is the channel's valence edge less the insulator's, and that for electrons is the insulator's conduction edge less the channel's. By our own rule, the glass's valence edge passes over one filled level for every 20 anions, which in oxides usually puts it 0.2 to 0.7 eV under the highest, and with nitrogen can put it further. Its conduction edge passes over up to as many empty levels that are spread over fewer than ten atoms.", "run_times": ["r²SCAN and HSE06 on the channel's crystal in our DFT code (8 atoms): 26 s on 16 vCPUs (Intel Xeon).", "melt, quench and vibrations of the glass with PET-MAD, 6 runs (117 atoms): 2,626 to 3,286 s each on 4 vCPUs (AMD EPYC).", "r²SCAN relaxation of the glass in our DFT code, 6 runs (117 atoms): 103 to 549 s each on 16 vCPUs (AMD EPYC, Intel Xeon).", "levels of the glass in our DFT code, once with HSE06 and twice with dielectric-dependent PBE0, 6 runs (117 atoms): 407 to 944 s each on 16 vCPUs (AMD EPYC, Intel Xeon).", "melt and quench of the insulator on the channel with PET-MAD, 10 runs (230 atoms): 613 to 1,290 s each on 16 vCPUs (AMD EPYC, Intel Xeon).", "r²SCAN relaxation of the stack in our DFT code, 10 runs (230 atoms): 134 to 285 s each on 16 vCPUs (AMD EPYC, Intel Xeon)."]}